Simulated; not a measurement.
{"formula": "Sr2ZnBiAs", "space_group": "Cmc2_1", "property": "effective masses", "method": {"name": "r²SCAN+rVV10 without spin–orbit coupling or phonons, as the bare bands' conductivity masses, averaged over each edge's carriers at 300 K", "program": "The DFT code and BoltzTraP2 26.3.1", "known_error": "Without spin–orbit coupling, masses in compounds of Tl, Pb, Bi, Po or At can be far off, and in our tests on two lead chalcogenides were about four times the measured ones or more."}, "notes": ["A carrier's mass is the harmonic mean over directions.", "The distance to the next band is the least at one k-point, among the states within 0.1 eV of the edge.", "Spin–orbit coupling on its heavy atoms can change the masses markedly.", "Coordinates of k are in the reciprocal axes of the conventional cell.", "The remaining notes are on the crystal's structure and ground state.", "The ground state's two gaps alone don't show whether spin–orbit coupling has inverted the bands.", "Without spin–orbit coupling, the gap in r²SCAN+rVV10 of a compound of Pb, Bi or Po can be far wider than the real one, as it is in PbTe and Bi₂Te₃.", "With spin–orbit coupling a gap in r²SCAN+rVV10 is usually too narrow, unless the bands are inverted, so it needn't be nearer the real one than the gap without."], "caution": "Some of these results are doubtful; see the notes after them.", "values": {"electron_mass_mₑ": 0.62, "electron_masses_by_direction_mₑ": {"along c": 0.4, "along a": 0.51, "along b": 2.5}, "electron_density_of_states_mass_mₑ": 1.0, "effective_density_of_conduction_states_at_300_K_per_cm3": 2.7e+19, "conduction_bottom_at": "near k = (0.47, 0.03, 0)", "distance_to_the_next_conduction_band_eV": 0.68, "hole_mass_mₑ": 0.18, "hole_masses_by_direction_mₑ": {"along a": 0.076, "along b": 0.55, "along c": 0.6}, "hole_density_of_states_mass_mₑ": 0.27, "effective_density_of_valence_states_at_300_K_per_cm3": 3.5e+18, "valence_top_at": "Γ", "distance_to_the_next_valence_band_eV": 0.49}, "structure": {"cell": {"a": 4.458, "b": 18.652, "c": 7.344}, "sites": [["Sr", "4a", 0, 0.0098, 0], ["Sr", "4a", 0, 0.1928, 0.246], ["Zn", "4a", 0, 0.3733, 0.07], ["Bi", "4a", 0, 0.166, 0.7514], ["As", "4a", 0, 0.4284, 0.7709]], "relaxed_in": "r²SCAN+rVV10", "starting_structure": "a calculated one from the Open Quantum Materials Database"}, "ground_state": {"method": "r²SCAN+rVV10", "program": "dft", "energy_above_hull_meV_per_atom": 3, "magnetic_order": "none"}, "notes_on_the_results": {"notes": ["Spin–orbit coupling may invert these bands, which would make these masses false.", "The remaining notes are on the crystal's structure and ground state.", "The crystal's relaxation moved far from the starting structure."]}, "run_times": {"this_property": ["r²SCAN+rVV10 single point with band energies, 6 runs (10 atoms, 120 k-points): from 18 s (bands at 40 k-points) to 31 s (bands at 320 k-points) on 16 vCPUs (AMD EPYC), summing to 2.3 min.", "r²SCAN+rVV10 single point with band energies (10 atoms, 120 k-points, bands at 1 k-point): 22 s on 4 vCPUs (AMD EPYC).", "BoltzTraP2, band interpolation and Boltzmann transport (10 atoms, 2 bands, 614 irreducible k-points): 17 s on 4 vCPUs (Intel Xeon).", "Together these used 39 vCPU-minutes."]}}